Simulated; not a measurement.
{"material": "amorphous Si₇₀Zr₁₈B₁₂ oxynitride with 68% N", "family": "silicate glasses and oxynitrides", "design": {"base": "Si", "second": "B", "second_percent": 12, "third": "Zr", "third_percent": 18, "fourth": null, "fourth_percent": 0, "nitrogen": 68}, "nominal_atomic_percent": {"B": 4.9, "N": 40.22, "O": 18.93, "Si": 28.6, "Zr": 7.35}, "method": "The learned potential PET-MAD-S 1.6 cooled 6 melts of about 99 atoms (starting temperature 3900 to 4500 K) at 110 to 120 K/ps, with its pressure corrected to DFT's, to 45% of their starting temperature, and then to 300 K in a few ps. r²SCAN+rVV10 then relaxed each glass's atoms and volume at 0 K. Springs kept the hot anions from pairing. So fast a quench leaves more disorder than a real glass has, and the composition may really crystallise or unmix. VASP then calculated the cells in r²SCAN+rVV10 at one k-point, without spin. A cell counts as relaxed if no force is over 0.15 eV/Å. A learned potential proposes how the ions follow a strain or a field, and directions in which it slides are pinned. That can leave one cell's modulus a fifth too high. The moduli are Voigt's averages, an upper bound. Neighbours are counted within 1.32 times the cation's usual distance to its three nearest anions, and their means are over the cations. The mean bond length averages each kind of bond's median. The formation energy is from the elements' crystals and molecules, whose runs had their own cutoff and k-meshes, with no correction. The electrons' responses are plain r²SCAN's. The spectrum is of independent electrons on a finer mesh, with the empty bands raised by HSE06's shift. Tauc's line is fitted where α is 30,000 to 200,000 per cm, and no gap is given where it ends well below the cells' lowest transitions. The index is at 633 nm, from ε∞ in a finite field, with that spectrum's dispersion.", "check_against_measurements": {"summary": "Against measurements on dense films and bulk glasses of oxides and oxynitrides, this method's mean error, and its root-mean-square error in a change, were: density 1% low and 5% (45 cases); Young's modulus 18% low and 21% (29 cases); index 1% high and 3% (34 cases); dielectric constant κ 3% low and 37% (76 cases); Tauc gap 13% low and 23% (31 cases, and 1 with no value). Over amorphous materials of all sorts, they were 1% high and 2% for 50 bond lengths, and 1% high and 13% for 53 coordination numbers. No formation energy or thermal conductivity was compared.", "properties": {"density": {"bar": "met", "least_change_taken_as_resolved": "12%"}, "Young's modulus": {"bar": "missed, with an error in a change of 21% (23% among films), against a bar of 11% and 64% for predicting no change", "least_change_taken_as_resolved": "26%"}, "refractive index": {"bar": "missed, with an error in a change of 4.1% among films, against a bar of 3.5% and 19% for predicting no change", "least_change_taken_as_resolved": "7%"}, "dielectric constant κ": {"bar": "missed, with an error in a change of 37% (45% among films), against a bar of 15% and 90% for predicting no change", "least_change_taken_as_resolved": "45%"}, "Tauc gap": {"bar": "missed, with an error in a change of 23%, against a bar of 9% and 39% for predicting no change", "least_change_taken_as_resolved": "26%"}, "mean bond length": {"bar": "missed, with an error in a change of 2.7% among films, against a bar of 2% and 22% for predicting no change", "least_change_taken_as_resolved": "4%"}, "mean coordination number": {"bar": "missed, with an error in a change of 13% (15% among films), against a bar of 10% and 69% for predicting no change", "least_change_taken_as_resolved": "17%"}}}, "caution": "Some of these results are doubtful; see the notes after them.", "density_g_per_cm3": {"mean": 3.339, "standard_error": 0.05, "cells": 6}, "youngs_modulus_gpa": {"mean": 157.171, "standard_error": 9.073, "cells": 6}, "refractive_index": {"mean": 2.022, "standard_error": 0.009, "cells": 4}, "static_dielectric_constant": {"mean": 9.651, "standard_error": 0.328, "cells": 4}, "tauc_gap_ev": {"mean": 3.298, "standard_error": 0.046, "cells": 4}, "mean_coordination": {"mean": 4.169, "standard_error": 0.037, "cells": 6}, "mean_bond_length_angstrom": {"mean": 1.802, "standard_error": 0.006, "cells": 6}, "formation_energy_ev_per_atom": {"mean": -1.699, "standard_error": 0.012, "cells": 6}, "reuss_lower_bound_on_youngs_modulus_gpa": 148.239, "neighbours": {"B": {"N": {"number": 2.241, "median_distance_angstrom": 1.448}, "O": {"number": 0.724, "median_distance_angstrom": 1.402}}, "N": {"B": {"number": 0.272, "median_distance_angstrom": 1.448}, "Si": {"number": 2.151, "median_distance_angstrom": 1.73}, "Zr": {"number": 0.72, "median_distance_angstrom": 2.195}}, "O": {"B": {"number": 0.186, "median_distance_angstrom": 1.402}, "Si": {"number": 1.425, "median_distance_angstrom": 1.642}, "Zr": {"number": 0.708, "median_distance_angstrom": 2.134}}, "Si": {"N": {"number": 3.024, "median_distance_angstrom": 1.73}, "O": {"number": 0.947, "median_distance_angstrom": 1.642}}, "Zr": {"N": {"number": 3.909, "median_distance_angstrom": 2.195}, "O": {"number": 1.818, "median_distance_angstrom": 2.134}}}, "spectrum": {"note": "Near and below the gap it includes the defect states that so fast a quench leaves.", "photon_energy_ev": [2.3, 2.8, 3.3, 3.8, 4.3, 4.8, 5.3, 5.8, 6.3], "epsilon_2": [0.0, 0.0, 0.048, 0.221, 0.499, 0.969, 1.336, 1.769, 2.339]}, "notes_on_the_results": {"known_limit": "Over the 6 cells of amorphous Si₇₀Zr₁₈B₁₂ oxynitride with 68% N, 2 of the 29 B atoms have only two neighbours. The learned potential's fast quench often leaves such atoms, so boron's coordination here, and the properties that depend on it, needn't be a real glass's.", "remarks": ["HSE06's highest filled and lowest empty levels at Γ, which may be a defect's, lie 3.26, 3.28, 3.68, 3.15 eV apart in the cells. It puts the six levels on each side of the gap 0.94 eV further apart, on average, than r²SCAN does.", "Tauc's line is fitted to the cells' mean r²SCAN spectrum of independent electrons, raised by that much, where α is 30,000 to 200,000 cm⁻¹. α first reaches 10,000 cm⁻¹ at 3.50 eV and 100,000 cm⁻¹ at 4.80 eV.", "The cells' own indices are 2.049, 2.015, 2.010, 2.014, and those cells' mean density is 3.317 g/cm³."]}, "run_times": ["melt and quench on the learned potential PET-MAD-S 1.6 (with VASP's single points, to correct its pressure), 6 runs (98 to 103 atoms): 6,443 to 6,654 s each on 4 vCPUs (AMD EPYC).", "r²SCAN+rVV10 relaxation in VASP, 6 runs (98 to 103 atoms): 256 to 474 s each on 16 vCPUs (AMD EPYC, Intel Xeon).", "r²SCAN response to a field in VASP, 4 runs (98 to 103 atoms): 1,259 to 1,811 s each on 16 vCPUs (AMD EPYC).", "r²SCAN+rVV10 force constants in VASP, 4 runs (98 to 103 atoms): 451 to 844 s each on 16 vCPUs (AMD EPYC).", "r²SCAN+rVV10 elastic constants in VASP, 6 runs (98 to 103 atoms): 709 to 1,023 s each on 16 vCPUs (AMD EPYC).", "HSE06 levels in VASP, 4 runs (98 to 103 atoms): 119 to 169 s each on 16 vCPUs (AMD EPYC, Intel Xeon).", "r²SCAN optical spectrum in VASP, 4 runs (98 to 103 atoms): 558 to 1,055 s each on 16 vCPUs (AMD EPYC)."]}